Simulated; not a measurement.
{"formula": "ZrAg2", "space_group": "P6/mmm", "property": "optical response and colour of a metal", "method": {"name": "r²SCAN", "program": "dft", "known_error": "In our tests on 21 metals, its reflectance near 633 nm missed the measured one by 4 percentage points in the median, but by 19 to 28 in copper, TiN and AuAl₂, and in an earlier test by 38 in VN."}, "notes": ["The spectrum is that of independent particles, without local fields or spin–orbit coupling. The free electrons' damping isn't calculated, but taken as 0.1 eV. The transitions between bands are smeared by 0.1 eV, and their lifetimes, which would smooth peaks and dips, are left out.", "A reflectance is a flat surface's at normal incidence, and the colour is that of its mirror reflection in daylight. They and ε are means over polarisations. The film is free-standing and has that mean ε, and the sunlight is AM1.5G. The sphere is far smaller than the wavelength, and a value for a range is a mean over photon energy.", "r²SCAN puts the filled d bands of Ag too high, so any transitions from them begin too low, in a true metal by some tenths of an eV.", "The lowest plasmon is taken as the first energy at which ε₁ rises through zero with an ε₂ under 2, or under 5 if that zero is sharp. The strongest peak of energy loss can lie far higher. Over 8 eV ε₁ often grazes zero, so the plasmon can be many eV wide, and another zero could have counted. Its energy hasn't been tested against measurement."], "values": {"unscreened_plasma_energy_of_free_electrons_eV": 5.22, "least_unscreened_plasma_energy_over_polarisations_eV": 4.74, "polarisation_of_plasmon_and_onset": "along c", "lowest_plasmon_eV": 9.14, "interband_onset_eV": null, "reflectance_percent": {"450 nm": 62, "550 nm": 65, "633 nm": 64, "650 nm": 64}, "permittivity_at_633_nm": {"ε1": -7.8, "ε2": 35}, "interband_ε2": {"0.5 eV": 30, "0.75 eV": 20, "1 eV": 17, "1.25 eV": 18, "1.5 eV": 30, "2 eV": 33, "3 eV": 9.1, "5 eV": 7.9}, "plasmonic_quality_−ε1/ε2_at_633_nm": 0.23, "colour_CIELAB": {"L*": 84, "a*": -1, "b*": 2, "C*": 2}, "sunlight_absorbed_by_an_opaque_piece_percent": 38, "daylight_through_a_10_nm_film_percent": 16, "width_of_hyperbolic_range_eV": 0.0, "absorption_of_a_small_sphere_in_water_um2_per_um3": {"400 to 700 nm": 16, "700 to 1350 nm": 5.0}, "mean_interband_ε2_from_800_to_2500_nm": 21}, "structure": {"cell": {"a": 4.761, "c": 2.844}, "sites": [["Zr", "1a", 0, 0, 0], ["Ag", "2d", "1/3", "2/3", 0.5]], "relaxed_in": "r²SCAN", "starting_structure": "a calculated one from the Alexandria database"}, "ground_state": {"method": "r²SCAN", "program": "dft", "energy_above_hull_meV_per_atom": 20, "magnetic_order": "none"}, "notes_on_the_results": {"notes": ["The free electrons' plasma energy is 5.22 eV (4.7 across c and 6.1 along c). The plasmon is given for light polarised along c, where the crystal conducts best. That polarisation's ε₁ first rises through zero at 1.09 eV, but with an ε₂ of 17 that is too damped to count as a plasmon. The lowest zero that is sharp, or has little loss, is the plasmon at 9.14 eV. By axis, the lowest plasmons are: 3.69 eV (a zero at 1.15 eV is too damped) across c and none under 8 eV (a zero at 1.09 eV is too damped) along c.", "Up to 8 eV, the mean ε₂ of the transitions between bands has local peaks of 40 at 1.8 eV and 8.9 at 5.4 eV. For light polarised along c, the ε₂ of the transitions between bands is already over 1 at 0.3 eV, the lowest energy that is looked at, so no onset is given. A clear window, in which it stays under 1 just above the plasmon, is looked for only where the plasmon lies under 5 eV.", "At 633 nm, by axis, ε is −4.8 + 23i across c and −14 + 58i along c. Depending on the polarisation, it reflects 60% across c and 73% along c, a contrast of 13 points.", "Between 0.5 and 5 eV, a small sphere of it in water absorbs with its most prominent peak at 3.52 eV, where its cross-section for each volume is 65 μm² per μm³ and ε is −1.8 + 4.1i for the polarisation that absorbs most. The sphere's plasmon needs ε₁ near −3.5 and a small ε₂.", "From 3.70 eV to 5.46 eV, ε₁ is negative for one polarisation and positive for another, and that is the widest of several such stretches. But to count as hyperbolic it has to be larger in size than ε₂ in both, and no such range is 0.05 eV wide. Within that stretch it comes nearest at 4.16 eV, where ε is 3.8 + 4.6i across c and −3.9 + 4.3i along c."]}, "run_times": {"this_property": ["r²SCAN single point with independent-particle optics (3 atoms, 1,215 k-points, 49 bands, k·p interpolation between the k-points): 24 s on 4 vCPUs (AMD EPYC)."]}}